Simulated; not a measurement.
{"material": "amorphous SiO₂/largely crystalline HfO₂ with an oxide layer of 50% Lu and 50% Nd", "family": "dipole layers between amorphous silica and largely crystalline hafnia", "design": {"dopant": "Lu", "codopant": "Nd", "share": 50}, "added_cations_1e14_per_cm2": {"Lu": 3.63, "Nd": 3.63}, "method": "Learned potentials made this structure. NEP89 quenched the two films, and PET-MAD relaxed them, and then, with every mass set to 25 u, melted the middle of the stack at 5000 K, held it at 3200 K for 4.5 ps, cooled it to 1400 K in 9 ps and then to 100 K, and relaxed it. r²SCAN in our DFT code at 500 eV (PAW, Γ point, dipole correction) then relaxed it for up to 12 steps, towards 0.12 eV/Å. Atoms tagged 0 stayed where the potentials put them, and those tagged 2 moved as one body. The undoped stacks' and crystalline oxides' values were calculated beforehand in our DFT code, with the same PAW files. A threshold shift is the vacuum step of a blank, which is the same stack with a layer of HfO₂, less this stack's. The learned potential is poor for open 4f shells, so it melted La in place of Nd, and only the DFT relaxation tells the two apart. There Nd is trivalent, with its 4f electrons held in the core, so their levels are left out of the gap.", "check_against_measurements": "This method missed its check: for six elements, differences between mean shifts were 0.32 V off, where 0.25 was allowed and predicting no change gives 0.44. That supports a large change's direction, and not its size. The other quantities are unchecked. No measured shift was compared for Lu. No measured shift was compared for Nd.", "limits": "There is no silicon channel, gate metal or fixed charge, and the layer was put at the interface by hand. The potentials have no explicit long-range electrostatics. PET-MAD's energies favour large dipoles more than r²SCAN's do, so it probably exaggerates differences between layers. The slab's free faces can set its gap. The melt's height is fixed by an assumed volume for each oxide, which the added thickness mostly repeats.", "note": "This is one small glass. Its step scatters from glass to glass by 0.6 to 1.2 V, depending on the layer, so only the mean of many is a prediction. A state's shares are as our DFT code divides it among the atoms, and another division would give other shares.", "caution": "Some of these results are doubtful; see the notes after them.", "zero_of_the_shifts": "The blank only adds HfO₂ to HfO₂, which should shift nothing, yet its vacuum step lies 0.26 ± 0.05 V from that of the stack with no layer, for an unknown cause. So the zero of these shifts is unsure by about that much, and those from the blank were mostly more negative than the measured ones.", "threshold_shift_of_all_cells_V": {"mean": -0.295, "standard_error": 0.064, "cells": 128, "mean_from_the_stack_with_no_layer": -0.03}, "r2SCAN": {"vacuum_step_hafnia_less_silica_eV": -0.786, "slab_gap_eV": 4.053, "highest_filled_state_shares": {"Si": 0.0, "O": 0.94, "Hf": 0.05, "Lu": 0.0, "Nd": 0.0}, "lowest_empty_state_shares": {"Si": 0.01, "O": 0.42, "Hf": 0.11, "Lu": 0.02, "Nd": 0.44}, "threshold_shift_V": -0.742, "largest_force_left_eV_per_angstrom": 0.189, "dopants": {"Lu": {"effective_coordination_number": 4.81, "oxygen_bond_angstrom": 2.198, "share_of_its_oxygens_on_Si": 0.42, "share_of_its_oxygens_on_Hf": 0.53}, "Nd": {"effective_coordination_number": 5.79, "oxygen_bond_angstrom": 2.429, "share_of_its_oxygens_on_Si": 0.48, "share_of_its_oxygens_on_Hf": 0.57}}, "Si_O_Si_bridges": 41, "oxygens_on_one_Si": 14, "O_O_bonds": 0}, "structure_from_the_learned_potentials": {"cell_angstrom": [10.5, 10.5, 29.0], "elements": "Si O O O O O O O O O Si O Si O O Si Si Si O O O O Si O O O O O Si O O Si O O O Si Si O O O O O O O O Si O Si O O Si Si Si O Si Si Si Si O O Si O O Si O O O Si O O Si O O O Hf Hf Hf O O Hf Hf O O O O Hf O O O Hf O O Hf O O O Hf O O Hf Hf Hf O Hf O O O O Hf O Hf O O O Hf Hf O O O O Hf O Hf O Hf O O O O Hf O O O O O O O Hf O O O O Hf Hf O O O Lu O O Nd Lu Nd Lu O O Lu O Nd Nd O O O O", "tags": "10111111100010110000100100100100111111000100100010111111100011001100011121121111111122221112121212122121122122222111212221212212122211211121122211111111111111111111", "positions_angstrom": [[6.265, 4.416, 11.508], [1.604, 3.578, 8.494], [8.724, 1.657, 9.732], [0.781, 2.552, 10.798], [7.644, 5.259, 11.271], [8.134, 9.628, 9.636], [7.31, 0.577, 11.643], [5.107, 5.036, 10.569], [5.614, 9.368, 10.368], [5.848, 6.997, 8.857], [1.526, 3.075, 6.961], [8.261, 9.441, 5.23], [7.896, 2.044, 11.12], [1.726, 1.472, 6.896], [9.866, 4.549, 9.822], [4.611, 9.139, 17.767], [8.939, 3.014, 5.876], [4.393, 4.19, 6.903], [9.164, 0.213, 7.353], [5.529, 4.785, 5.845], [4.319, 1.109, 10.471], [5.599, 0.946, 6.059], [9.341, 0.075, 5.736], [1.48, 0.121, 18.01], [7.541, 5.536, 7.414], [2.897, 3.779, 6.298], [2.207, 0.768, 11.943], [0.413, 10.182, 5.474], [8.28, 0.438, 8.674], [2.347, 6.841, 12.43], [4.138, 5.215, 8.136], [7.196, 8.347, 5.862], [1.728, 5.095, 10.638], [7.498, 8.639, 12.134], [0.622, 10.439, 9.869], [0.82, 0.9, 11.14], [1.542, 9.207, 9.33], [6.555, 2.942, 10.91], [1.435, 9.415, 7.714], [3.192, 10.084, 5.825], [8.231, 4.339, 5.173], [10.24, 0.59, 12.267], [5.116, 2.912, 7.599], [6.744, 0.899, 8.388], [8.522, 6.799, 9.493], [7.1, 5.345, 5.855], [7.702, 2.66, 6.9], [7.386, 6.855, 8.358], [3.002, 9.452, 9.94], [7.171, 6.848, 5.175], [0.872, 3.927, 9.897], [4.663, 6.036, 9.395], [3.698, 1.474, 11.971], [8.692, 2.736, 12.321], [4.404, 10.188, 9.68], [9.076, 5.749, 10.604], [7.109, 9.586, 10.915], [1.708, 10.411, 6.457], [7.702, 8.119, 7.392], [9.097, 1.572, 5.084], [2.435, 6.837, 17.882], [5.812, 4.776, 13.019], [4.488, 10.1, 8.055], [6.295, 1.896, 7.197], [1.114, 7.764, 10.003], [10.486, 4.289, 16.721], [5.653, 8.899, 5.88], [4.717, 10.113, 6.445], [10.487, 3.394, 6.387], [3.42, 3.047, 12.19], [2.093, 6.704, 10.832], [3.494, 6.903, 10.03], [4.741, 5.907, 23.915], [5.953, 3.851, 18.26], [1.992, 4.18, 16.031], [6.18, 9.41, 22.389], [10.425, 3.383, 18.673], [2.103, 6.294, 16.371], [1.999, 3.369, 17.945], [7.937, 0.686, 19.892], [0.148, 9.034, 18.594], [7.003, 6.168, 15.795], [6.648, 5.956, 20.217], [9.854, 1.718, 17.482], [2.3, 5.909, 23.864], [0.93, 2.409, 22.383], [9.992, 9.408, 23.915], [5.065, 0.66, 22.097], [0.807, 4.86, 19.827], [2.377, 0.694, 19.75], [4.236, 10.48, 18.689], [10.314, 7.659, 22.101], [0.709, 0.538, 16.148], [5.066, 7.658, 22.102], [1.914, 9.81, 15.157], [10.316, 4.16, 22.099], [8.775, 5.496, 16.682], [2.3, 2.409, 23.857], [0.998, 7.296, 18.471], [8.846, 4.157, 23.492], [6.183, 2.408, 22.394], [7.33, 4.046, 19.777], [9.992, 5.908, 23.915], [5.249, 1.877, 18.405], [8.915, 9.399, 19.575], [5.065, 4.157, 22.101], [2.341, 0.656, 21.902], [3.871, 4.517, 15.211], [0.931, 5.909, 22.389], [2.3, 9.412, 23.862], [3.593, 4.156, 23.49], [7.55, 2.411, 23.871], [7.593, 4.154, 21.908], [6.52, 9.563, 20.333], [2.619, 4.137, 19.724], [7.34, 7.825, 19.657], [7.593, 0.664, 21.908], [1.156, 9.626, 20.281], [7.592, 7.658, 21.907], [4.74, 9.408, 23.913], [3.594, 0.657, 23.487], [4.958, 9.629, 16.266], [6.18, 5.907, 22.391], [9.89, 9.524, 16.77], [3.594, 7.657, 23.491], [7.55, 9.412, 23.862], [3.729, 2.335, 19.68], [2.343, 4.16, 21.903], [4.908, 2.148, 16.466], [8.845, 7.658, 23.491], [9.994, 2.407, 23.912], [10.314, 0.658, 22.097], [4.447, 0.834, 13.242], [7.802, 3.611, 15.967], [4.741, 2.406, 23.916], [6.376, 2.215, 20.247], [1.148, 2.258, 20.176], [8.231, 1.708, 16.307], [7.55, 5.91, 23.864], [8.879, 2.492, 19.886], [8.754, 4.635, 18.568], [2.343, 7.658, 21.907], [0.93, 9.409, 22.387], [8.846, 0.658, 23.492], [9.16, 8.562, 14.232], [1.478, 4.648, 14.094], [5.955, 8.287, 18.2], [3.817, 0.646, 15.184], [1.902, 2.11, 15.417], [7.396, 0.276, 15.182], [7.499, 8.724, 16.306], [3.491, 4.862, 13.125], [0.209, 2.876, 13.386], [8.59, 10.386, 13.422], [9.661, 6.184, 15.054], [3.329, 8.184, 17.821], [5.736, 4.305, 16.133], [7.133, 0.948, 17.997], [7.985, 6.623, 13.402], [0.903, 7.544, 14.441], [9.724, 1.321, 14.881], [3.269, 5.735, 18.739], [9.812, 6.327, 11.901], [8.479, 7.267, 17.979]]}, "structure_after_r2SCAN": {"cell_angstrom": [10.5, 10.5, 29.0], "elements": "Si O O O O O O O O O Si O Si O O Si Si Si O O O O Si O O O O O Si O O Si O O O Si Si O O O O O O O O Si O Si O O Si Si Si O Si Si Si Si O O Si O O Si O O O Si O O Si O O O Hf Hf Hf O O Hf Hf O O O O Hf O O O Hf O O Hf O O O Hf O O Hf Hf Hf O Hf O O O O Hf O Hf O O O Hf Hf O O O O Hf O Hf O Hf O O O O Hf O O O O O O O Hf O O O O Hf Hf O O O Lu O O Nd Lu Nd Lu O O Lu O Nd Nd O O O O", "tags": "10111111100010110000100100100100111111000100100010111111100011001100011121121111111122221112121212122121122122222111212221212212122211211121122211111111111111111111", "positions_angstrom": [[6.269, 4.37, 11.413], [1.604, 3.578, 8.494], [8.741, 1.676, 9.676], [0.805, 2.739, 10.864], [7.58, 5.289, 11.054], [8.142, 9.629, 9.626], [7.371, 0.59, 11.615], [5.034, 5.158, 10.673], [5.609, 9.358, 10.384], [5.848, 6.997, 8.857], [1.526, 3.075, 6.961], [8.261, 9.441, 5.23], [7.868, 2.07, 11.019], [1.726, 1.472, 6.896], [9.853, 4.564, 9.637], [4.846, 8.826, 17.402], [8.939, 3.014, 5.876], [4.393, 4.19, 6.903], [9.164, 0.213, 7.353], [5.529, 4.785, 5.845], [4.381, 1.143, 10.297], [5.599, 0.946, 6.059], [9.341, 0.075, 5.736], [1.72, -0.135, 17.669], [7.541, 5.536, 7.414], [2.897, 3.779, 6.298], [2.311, 0.903, 11.88], [0.413, 10.182, 5.474], [8.28, 0.438, 8.674], [2.348, 6.885, 12.336], [4.138, 5.215, 8.136], [7.196, 8.347, 5.862], [1.712, 5.217, 10.517], [7.54, 8.607, 12.069], [0.707, 10.64, 9.866], [0.892, 1.112, 11.165], [1.532, 9.338, 9.346], [6.511, 2.937, 10.706], [1.435, 9.415, 7.714], [3.192, 10.084, 5.825], [8.231, 4.339, 5.173], [10.259, 0.807, 12.225], [5.116, 2.912, 7.599], [6.744, 0.899, 8.388], [8.576, 6.858, 9.427], [7.1, 5.345, 5.855], [7.702, 2.66, 6.9], [7.386, 6.855, 8.358], [3.004, 9.485, 9.962], [7.171, 6.848, 5.175], [0.865, 4.007, 9.86], [4.635, 6.071, 9.386], [3.836, 1.501, 11.808], [8.573, 2.946, 12.141], [4.417, 10.173, 9.656], [9.066, 5.718, 10.464], [7.108, 9.599, 10.894], [1.708, 10.411, 6.457], [7.702, 8.119, 7.392], [9.097, 1.572, 5.084], [2.629, 6.568, 17.486], [6.013, 4.657, 12.992], [4.488, 10.1, 8.055], [6.295, 1.896, 7.197], [1.06, 7.903, 10.019], [10.686, 3.942, 16.287], [5.653, 8.899, 5.88], [4.717, 10.113, 6.445], [10.487, 3.394, 6.387], [3.794, 3.083, 11.958], [2.064, 6.808, 10.738], [3.452, 6.985, 9.914], [5.032, 5.573, 23.537], [6.37, 3.485, 17.747], [2.238, 3.86, 15.711], [6.471, 9.076, 22.011], [10.664, 3.089, 18.344], [2.209, 6.064, 15.985], [2.181, 3.107, 17.623], [8.211, 0.369, 19.53], [0.415, 8.773, 18.26], [7.214, 5.938, 15.468], [6.913, 5.623, 19.838], [10.027, 1.407, 17.256], [2.591, 5.575, 23.486], [1.221, 2.076, 22.005], [10.283, 9.075, 23.537], [5.356, 0.326, 21.719], [1.06, 4.591, 19.506], [2.659, 0.402, 19.381], [4.488, 10.186, 18.3], [10.605, 7.326, 21.723], [0.918, 0.297, 15.829], [5.358, 7.324, 21.724], [2.023, 9.5, 14.825], [10.607, 3.826, 21.721], [8.964, 5.22, 16.32], [2.591, 2.076, 23.479], [1.209, 7.016, 18.118], [9.137, 3.824, 23.114], [6.474, 2.075, 22.016], [7.592, 3.726, 19.393], [10.283, 5.575, 23.537], [5.509, 1.596, 18.006], [9.174, 9.078, 19.226], [5.357, 3.824, 21.723], [2.632, 0.323, 21.524], [4.046, 4.374, 14.943], [1.222, 5.576, 22.011], [2.591, 9.079, 23.484], [3.885, 3.823, 23.112], [7.842, 2.078, 23.493], [7.885, 3.821, 21.53], [6.794, 9.241, 19.963], [2.864, 3.869, 19.36], [7.587, 7.502, 19.293], [7.884, 0.331, 21.53], [1.462, 9.315, 19.914], [7.884, 7.325, 21.529], [5.032, 9.074, 23.535], [3.885, 0.324, 23.109], [5.207, 9.303, 15.9], [6.471, 5.574, 22.013], [10.09, 9.268, 16.47], [3.886, 7.324, 23.113], [7.841, 9.079, 23.484], [3.989, 2.079, 19.237], [2.635, 3.827, 21.525], [5.193, 1.865, 16.05], [9.136, 7.325, 23.113], [10.285, 2.074, 23.534], [10.605, 0.325, 21.719], [4.633, 0.753, 12.985], [8.131, 3.337, 15.428], [5.032, 2.073, 23.538], [6.62, 1.902, 19.852], [1.425, 1.964, 19.817], [8.402, 1.458, 16.076], [7.842, 5.576, 23.486], [9.12, 2.204, 19.562], [9.02, 4.332, 18.185], [2.634, 7.325, 21.529], [1.222, 9.075, 22.009], [9.137, 0.325, 23.114], [9.259, 8.277, 14.101], [1.67, 4.376, 13.798], [6.174, 7.969, 17.86], [3.994, 0.36, 14.876], [2.218, 1.803, 15.24], [7.594, 0.053, 14.934], [7.735, 8.526, 16.074], [3.548, 4.847, 12.888], [-0.263, 3.171, 13.587], [8.79, 10.164, 13.247], [9.759, 5.666, 14.541], [3.535, 7.907, 17.44], [5.997, 3.993, 15.524], [7.336, 0.538, 17.666], [8.0, 6.498, 13.198], [0.984, 7.285, 14.23], [9.888, 1.139, 14.704], [3.478, 5.441, 18.296], [9.823, 6.199, 11.781], [8.714, 6.952, 17.604]]}, "notes_on_the_results": {"known_limit": "Where our DFT code holds a lanthanide's 4f shell in the core, it uses pslibrary's PAW files with an added f projector. That projector was set by agreement with VASP, so a repeat in VASP isn't wholly independent. "}, "run_times": ["melt and quench of 2 cells with the learned potential PET-MAD, 64 runs (164 atoms): 2,451 to 6,297 s each on 4 vCPUs (AMD EPYC, Intel Xeon).", "r²SCAN relaxation in our DFT code, 128 runs (164 atoms): 128 to 1,250 s each on 16 vCPUs (AMD EPYC, Intel Xeon).", "HSE06 single point in our DFT code, 4 runs (164 atoms): 422 to 1,020 s each on 16 vCPUs (AMD EPYC, Intel Xeon)."]}